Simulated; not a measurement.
{"formula": "C8H10CoN4O6S2", "space_group": "P-1", "property": "relaxed structure and formation energy", "method": {"name": "r²SCAN+rVV10", "program": "dft", "known_error": "On molecular and organic crystals with hydrogen in our tests, none with a Hubbard U, it put 14 formation energies 0.1 eV per atom below their measured enthalpies, and made volumes 5% too small, on average. Its competing phases and elements may have used one too. Put on one zero, their energies agreed within 0.13 meV per atom in nine of ten, but about one magnetic run in fifty ended in another state."}, "notes": ["The hull is built from a list of measured and predicted phases of these elements, in the same method. Most of those were relaxed by a learned potential and then loosely by DFT, which in a few left the potential's cell as it was.", "In our tests the cohesive energies of 22 transition metals missed by 0.4 eV per atom on average, and a compound carries its elements' errors in proportion.", "The formation energy leaves out zero-point energy, which matters with so much hydrogen, and in our tests those of compounds rich in N–H bonds lay 0.06 to 0.19 eV per atom below their measured enthalpies.", "An organic compound can lie far above the hull and still keep, since its bonds change only over high barriers.", "The groups are judged by their atoms' distances, and leave out bonds to metals.", "A label such as C1 counts that element's sites, in the structure's order.", "Our list of phases has no other structure of this formula, so none was compared.", "Without a U, the gap in r²SCAN+rVV10 of a compound with moments on an open d shell can be several times too narrow.", "r²SCAN+rVV10 can choose the wrong magnetic order, or give one to a crystal that really has none."], "caution": "Some of these results are doubtful; see the notes after them.", "values": {"formation_energy_eV_per_atom": -0.541, "energy_above_hull_meV_per_atom": 133, "cohesive_energy_eV_per_atom": 4.81, "band_gap_eV": 1.75, "gap_is_direct": false, "least_direct_gap_eV": 1.79, "density_g_per_cm3": 2.11, "volume_Å3_per_atom": 9.69, "magnetic_order": "ferromagnetic", "kind_of_order_is_decided_in_this_method": false, "net_moment_μB_per_formula_unit": 3.0, "covalent_groups_of_non_metals_per_formula_unit": {"C4H3N2O2S": 2, "H2O": 2}, "dimensions_of_bonding": 1, "is_polar": false, "nearest_neighbours_Å": {"O–H": 0.98, "N–H": 1.03, "C–H": 1.08, "C–O": 1.27, "C–N": 1.35, "C–S": 1.69, "Co–O": 2.0}, "neighbours": {"Co": "4 O (2 at 2.00 and 2 at 2.14 Å) and 2 S at 2.59 Å [CoO₄S₂ octahedron]", "C1 and C4": "1 O at 1.27 to 1.28 Å, 1 N at 1.38 to 1.39 Å and 1 C at 1.39 Å", "C2": "1 H at 1.08 Å and 2 C at 1.39 Å (C–C–C 120°)", "C3": "2 N at 1.35 Å (116° apart) and 1 S at 1.69 Å", "O1": "1 C at 1.27 Å and 1 Co at 2.14 Å (C–O–Co 139°)", "O2": "2 H at 0.98 and 0.99 Å (107° apart) and 1 Co at 2.00 Å", "O3": "1 C at 1.28 Å", "N1 and N2": "1 H at 1.03 to 1.04 Å and 2 C at 1.35 to 1.39 Å (C–N–C 124 to 125°)", "H1": "1 N at 1.04 Å, facing 1 O at 1.67 Å (N–H···O 170°)", "H2": "1 C at 1.08 Å", "H3": "1 O at 0.99 Å, facing 1 O at 1.68 Å (O–H···O 170°)", "H4": "1 O at 0.98 Å, facing 1 O at 1.80 Å (O–H···O 173°)", "H5": "1 N at 1.03 Å, facing 1 O at 1.76 Å (N–H···O 178°)", "S": "1 C at 1.69 Å and 1 Co at 2.59 Å (C–S–Co 111°)"}, "lowest_mixture_of_other_formulas": [{"formula": "NH4HCO3", "space_group": "Pccn", "share_of_atoms": 0.645, "formation_energy_eV_per_atom": -0.965, "structure_is_from": "the Materials Project"}, {"formula": "C", "share_of_atoms": 0.194}, {"formula": "CoS2", "space_group": "Pa-3", "share_of_atoms": 0.097, "formation_energy_eV_per_atom": -0.504, "structure_is_from": "the Materials Project"}, {"formula": "N2", "space_group": "P4_2/mnm", "share_of_atoms": 0.065, "formation_energy_eV_per_atom": -0.047, "structure_is_from": "the Materials Project"}], "energy_above_that_mixture_meV_per_atom": 133}, "measured": ["Measured at 300 K: a = 6.892 Å, b = 7.038 Å, c = 7.254 Å, α = 91.50°, β = 102.66° and γ = 113.51° (Golovnev et al., Polyhedron, 2014; COD 1529228). The relaxed volume is 3.8% smaller. In the measured cell, the relaxed fractional coordinates put every atom but H within 0.11 Å of its measured place, and every H within 0.25 Å. A measured place of H is often rough, above all where it was found with X-rays, which hardly see H and put it too near the atom that it is bonded to. One C atom's 2 nearest N in the measured crystal lie at a mean of 1.32 Å, and in the relaxed one the same atoms lie at a mean of 1.35 Å. Either the calculation or the measurement may be at fault, since published coordinates are often much less sure than the cell.", "Measured: volume 10.07 Å³/atom (300 K, diffraction)."], "structure": {"cell": {"a": 6.889, "b": 6.9, "c": 7.219, "alpha": 91.38, "beta": 103.83, "gamma": 114.4}, "sites": [["Co", "1a", 0, 0, 0], ["C", "2i", 0.1071, 0.7993, 0.6533], ["C", "2i", 0.1831, 0.6519, 0.7285], ["C", "2i", 0.2617, 0.8003, 0.3849], ["C", "2i", 0.3112, 0.591, 0.6391], ["O", "2i", -0.0005, 0.8788, 0.7242], ["O", "2i", 0.2424, 0.2843, 0.9875], ["O", "2i", 0.4009, 0.4678, 0.702], ["N", "2i", 0.1486, 0.8643, 0.4808], ["N", "2i", 0.346, 0.6689, 0.4693], ["H", "2i", 0.089, 0.9688, 0.4151], ["H", "2i", 0.1531, 0.5937, 0.861], ["H", "2i", 0.2966, 0.3362, 0.8747], ["H", "2i", 0.362, 0.3648, 0.1031], ["H", "2i", 0.4388, 0.6198, 0.4032], ["S", "2i", 0.2997, 0.8821, 0.1728]], "relaxed_in": "r²SCAN+rVV10", "before_relaxation": {"source": "a measured one from the Crystallography Open Database", "space_group": "P-1", "cell": {"a": 6.892, "b": 7.038, "c": 7.254, "alpha": 91.5, "beta": 102.66, "gamma": 113.51}, "sites": [["Co", "1a", 0, 0, 0], ["C", "2i", 0.1232, 0.8081, 0.659], ["C", "2i", 0.1831, 0.6526, 0.73], ["C", "2i", 0.2629, 0.7919, 0.3908], ["C", "2i", 0.3119, 0.5881, 0.6404], ["O", "2i", 0.0028, 0.8802, 0.7224], ["O", "2i", 0.2446, 0.2731, 0.9903], ["O", "2i", 0.3965, 0.4653, 0.6989], ["N", "2i", 0.1464, 0.8645, 0.4747], ["N", "2i", 0.3457, 0.6677, 0.4681], ["H", "2i", 0.0947, 0.9495, 0.424], ["H", "2i", 0.163, 0.625, 0.845], ["H", "2i", 0.3012, 0.3451, 0.8924], ["H", "2i", 0.355, 0.368, 0.0936], ["H", "2i", 0.4158, 0.6245, 0.4072], ["S", "2i", 0.3049, 0.8772, 0.1739]]}}, "notes_on_the_results": {"notes": ["DFT reaches this structure both by itself and after a learned potential has taken the relaxation's first steps. No distortion of lower symmetry was looked for, except any that an order of spins or orbitals brings, so the crystal may be unstable against one.", "Another state ties with parallel spins, which are shown by convention.", "The lowest orders that were compared lie within 1 meV per magnetic atom of each other, so in this method the crystal would order only below about 10 K, if at all, unless other pairs of spins couple more strongly.", "The strongest bonds, judged by their lengths, form chains, and the shortest contact between those is O–H at 1.68 Å. Between atoms other than H it is O–O at 2.67 Å.", "The formation energy is relative to ferromagnetic fcc Co (lower in r²SCAN+rVV10 than its usual form), graphite, O₂ molecules, N₂ molecules, H₂ molecules and orthorhombic S₈.", "The magnetic order is undecided, since the lowest states are too close to rank with confidence.", "The gap depends on the order: in r²SCAN+rVV10 and on the same k-points, another state, with opposed spins and no net moment, has a gap that is 0.06 eV wider.", "The band gap is indirect, from the zone-boundary point k = (0.5, −0.5, 0) to the zone-boundary point k = (−0.5, 0.5, 0.5). Both edges of the gap belong to the minority spin. The least direct gap within one spin lies at the zone-boundary point k = (0.5, −0.5, 0). Here k is in the reciprocal axes of the conventional cell."]}, "run_times": {"relaxation_and_ground_state": ["The learned potential PET-OMat, first guess at the structure, which DFT may not use (31 atoms): 18 s on 4 vCPUs (Intel Xeon).", "r²SCAN+rVV10 single point, 16 runs: from 10 s (31 atoms, 36 k-points, spin-polarised, light settings) to 18 s (31 atoms, 36 k-points, spin-polarised) on 16 vCPUs (AMD EPYC), summing to 3.6 min.", "r²SCAN+rVV10 relaxation, 6 runs (spin-polarised): from 15 s (31 atoms, 36 k-points, 2 steps) to 77 s (62 atoms, 72 k-points, 2 steps) on 16 vCPUs (AMD EPYC), summing to 3.9 min.", "r²SCAN+rVV10 single point with band energies, 3 runs (31 atoms, 144 k-points, spin-polarised): from 34 s (bands at 46 k-points) to 68 s (bands at 140 k-points) on 16 vCPUs (AMD EPYC), summing to 2.3 min.", "Together these used 2.6 vCPU-hours."]}}